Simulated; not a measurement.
{"formula": "Sr2NiTeO6", "space_group": "I4/m", "property": "lattice thermal conductivity", "of": {"temperature_K": 300}, "method": {"name": "the phonons' Boltzmann equation by relaxation times, with three-phonon and isotope scattering but none by spins, and wave-like tunnelling between branches, on forces from r²SCAN+U", "program": "The DFT code and phono3py 4.13, with our own scripts for the force constants", "known_error": "In our tests near 300 K, some in PBEsol, crystals that were too anharmonic for this method or had imaginary modes came out at 0.3 to 4 times the measured value."}, "notes": ["The crystal is taken as perfectly ordered, and any mixing of its elements on one kind of site, as in a solid solution, would usually lower the conductivity, and greatly if their masses differ widely.", "The forces are those of the antiferromagnetic state that was calculated, at 0 K. Heat that the spins carry is left out, and so is their scattering of phonons. That scattering would lower the lattice's part, above all where the spins are disordered. In our test at 300 K, MnF₂, MnO and MnTe, and NiO and Fe₂O₃ with a U, came out at 0.7 to 1.4 times their measured conductivities, but Cr₂O₃ at 3.4 times.", "An element's sites are numbered in the order in which the structure lists them.", "Wavevectors q are in the reciprocal axes of the conventional cell.", "The values leave out spin–orbit coupling.", "The remaining notes are on the crystal's structure and ground state.", "In our tests on oxides of divalent Mn or Ni, the gap in r²SCAN with a U was mostly too narrow, by up to 1.8 eV.", "r²SCAN+U can choose the wrong magnetic order, or give one to a crystal that really has none."], "caution": "Some of these results are doubtful; see the notes after them.", "structure": {"cell": {"a": 5.559, "c": 8.035}, "sites": [["Sr", "4d", 0, 0.5, 0.25], ["Ni", "2a", 0, 0, 0], ["Te", "2b", 0, 0, 0.5], ["O", "4e", 0, 0, 0.2603], ["O", "8h", 0.2179, 0.3005, 0]], "relaxed_in": "r²SCAN+U (U = 2.4 eV on Ni)", "starting_structure": "a calculated one from the Materials Project"}, "values": {"conductivity_W_per_m_K": null}, "ground_state": {"method": "r²SCAN+U", "program": "dft", "energy_above_hull_meV_per_atom": 0, "magnetic_order": "antiferromagnetic"}, "notes_on_the_results": {"notes": ["The conductivity isn't settled, since the fitted force constants give imaginary phonons, among them a long sound wave of 11i cm⁻¹ at q = (1/9, 1/9, 0) (in the Brillouin zone of I4/m), with 57% of its kinetic energy on O (29% on O1 and 28% on O2), 26% on Sr and 11% on Te, so the crystal may be unstable at 0 K in this method, though the error from the fit or the k-points can be as large in a soft mode.", "With the imaginary modes simply left out, phono3py gives 1.3 W/(m K) at 300 K, as a mean over directions, with principal values from 1.2 to 1.5. That is by relaxation times and tunnelling, and without four-phonon scattering. It may be far off, and counts as no value. In our test in DFT, five real crystals with modes of up to 110i cm⁻¹ came out at 0.3 to 1.9 times their measured conductivities.", "A separate calculation of its harmonic spectrum, by frozen waves, found no imaginary mode at its own wavevectors."]}, "run_times": {"this_property": ["Drawing of randomly displaced supercells: 3 s on 4 vCPUs (AMD EPYC).", "r²SCAN+U single point, 68 runs (spin-polarised): from 14 s (60 atoms, 6 k-points) to 57 s (100 atoms, 2×2×2 k-mesh) on 16 vCPUs (AMD EPYC), summing to 33 min.", "PBEsol+U single point, 2 runs (20 atoms, spin-polarised): 12 s (36 k-points) and 36 s (150 k-points) on 4 vCPUs (AMD EPYC).", "PBEsol+U relaxation (20 atoms, 36 k-points, spin-polarised, 5 steps): 10 s on 16 vCPUs (AMD EPYC).", "PBEsol+U single point with band energies (20 atoms, 150 k-points, bands at 54 k-points, spin-polarised): 14 s on 16 vCPUs (AMD EPYC).", "PBEsol+U single point with band energies (20 atoms, 150 k-points, bands at 3 k-points, spin-polarised): 34 s on 4 vCPUs (AMD EPYC).", "PBEsol+U DFPT permittivity and Born charges with their ground state (20 atoms, 64 k-points, further k-points of its own for the field's response, spin-polarised): 89 s on 16 vCPUs (AMD EPYC).", "phono3py, harmonic phonons, after a fit of force constants to given forces (10 atoms, 810 q-points): 31 s on 16 vCPUs (AMD EPYC).", "phono3py, phonon Boltzmann transport by relaxation times with three-phonon scattering, after a fit of force constants to given forces (10 atoms, 810 q-points): 2.0 min on 16 vCPUs (AMD EPYC).", "Together these used 10 vCPU-hours."]}}